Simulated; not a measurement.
{"formula": "SrMo3(BO3)4", "space_group": "P1", "property": "orbital make-up of the electronic states", "method": {"name": "r²SCAN+U (U = 2.7 eV on Mo), with Löwdin's projections of the states", "program": "our DFT code", "known_error": "In our tests on eleven compounds of Cr to Ni, VASP's U, which acts on other orbitals than our DFT code's, gave the d states 1 to 9 points more of the valence edge, in one made the lowest empty state another band's, and moved the d states' centre up by up to 0.4 eV and the anion's p down by up to 0.6 in the five where those were compared, while another choice of orbitals often changes a share by 10 to 60% of itself."}, "notes": ["Our DFT code projects the states on free atoms' orbitals, made orthogonal by Löwdin's method, and our own script averages over energy, so counts and shares are approximate.", "A shell's centre is the mean energy of the middle 80% of its filled states, over all its element's atoms, and its marks are the means around their 10% and 90% points. Its count includes its share of the bonds, so a formally empty shell has one too.", "What a shell has below the lowest energy that is counted, as in the 2s bands of N, O and F, is left out, so its count can be short.", "Energies are from the valence-band top, and states are counted down to −12 eV. A shell may have gaps between its marks, so its centre is a mean and needn't be a level. Weight in a distant band can pull a mark far out, and the centre too.", "The U lowers the filled states of the shell that it acts on and raises the empty ones, so these figures depend on its size.", "The shares of the highest filled and the lowest empty state are means over any states that are degenerate with them. Those within 0.3 eV can differ, since a flatter band nearby can outweigh that state.", "The rest of the states lies in shells that aren't named, such as most elements' outer s, or in no orbital, as between the atoms. Most metals' empty p shells aren't projected on, so their neighbours' counts and shares take in part of that weight.", "The empty d shell of Sr is projected on for the shares, and not for the counts.", "The d shell of Sr is wide enough to take in part of the neighbours' states, so its weight in the filled states can be too high.", "The remaining notes are on the crystal's structure and ground state.", "The gap in r²SCAN+U may be too narrow, but a U on Mo or W can also open a gap in a crystal that is really a metal.", "r²SCAN+U can choose the wrong magnetic order, or give one to a crystal that really has none.", "With a U, an order of the d orbitals can distort a crystal far more than it really does."], "caution": "The crystal's structure or ground state is in some doubt; see the notes after the results.", "values": {"filled_shells": {"Mo 4d": {"electrons_per_atom": 3.9, "centre_eV": -3.02, "lower_mark_eV": -7.2, "upper_mark_eV": -0.2}, "B 2p": {"electrons_per_atom": 1.0, "centre_eV": -5.89, "lower_mark_eV": -7.2, "upper_mark_eV": -3.3}, "O 2p": {"electrons_per_atom": 5.0, "centre_eV": -4.33, "lower_mark_eV": -7.4, "upper_mark_eV": -1.8}}, "shares_within_0.3_eV_of_the_valence_band_top_percent": {"Mo 4d": 59, "O 2p": 35, "B 2p": 2, "Sr 4d": 1, "the rest": 3}, "shares_within_0.3_eV_of_the_conduction_band_bottom_percent": {"Mo 4d": 73, "O 2p": 21, "B 2p": 3, "Sr 4d": 1, "the rest": 3}, "shares_of_the_highest_filled_state_percent": {"Mo 4d": 55, "O 2p": 41, "B 2p": 1, "the rest": 3}, "shares_of_the_lowest_empty_state_percent": {"Mo 4d": 74, "O 2p": 19, "B 2p": 3, "Sr 4d": 1, "the rest": 3}}, "structure": {"cell": {"a": 6.252, "b": 6.254, "c": 6.315, "alpha": 103.46, "beta": 102.97, "gamma": 103.09}, "sites": [["Sr", "1a", 0, 0, 0], ["Mo", "1a", 0.0044, 0.5495, 0.4474], ["Mo", "1a", 0.4509, 0.9985, 0.5551], ["Mo", "1a", 0.5583, 0.4411, 0.9992], ["B", "1a", 0.0598, 0.5001, 0.9404], ["B", "1a", 0.4995, 0.9401, 0.062], ["B", "1a", 0.5048, 0.4975, 0.4998], ["B", "1a", 0.9463, 0.0553, 0.5019], ["O", "1a", 0.0345, 0.6207, 0.7919], ["O", "1a", 0.0883, 0.9134, 0.5036], ["O", "1a", 0.2276, 0.3925, 0.9805], ["O", "1a", 0.3655, 0.6368, 0.5005], ["O", "1a", 0.3772, 0.965, 0.2103], ["O", "1a", 0.5114, 0.0912, 0.9268], ["O", "1a", 0.512, 0.364, 0.646], ["O", "1a", 0.6079, 0.7726, 0.0223], ["O", "1a", 0.6389, 0.4894, 0.3533], ["O", "1a", 0.8002, 0.039, 0.6316], ["O", "1a", 0.9076, 0.4884, 0.0762], ["O", "1a", 0.9646, 0.1997, 0.3716]], "relaxed_in": "r²SCAN+U (U = 2.7 eV on Mo)", "starting_structure": "a calculated one from the Alexandria database"}, "ground_state": {"method": "r²SCAN+U", "program": "our DFT code", "energy_above_hull_meV_per_atom": 53, "magnetic_order": "antiferromagnetic"}, "notes_on_the_results": {"notes": ["The remaining notes are on the crystal's structure and ground state.", "The crystal's structure is within 0.1 Å of space group C2.", "The crystal's relaxation began in space group R32 with 20 atoms in the primitive cell, and didn't keep that symmetry.", "Against the structure on which the magnetic orders were first compared, the lowest one's relaxation shifts atoms by up to 0.11 Å.", "The electrons with a U may settle in several states, and this is the lowest that a search found in this cell.", "A U works against bonds between atoms of Mo or W, and favours moments in their place: in our tests with r²SCAN, it removed the pairs of MoO₂'s measured structure, and took the real La₂Mo₂O₇ from 9 to 67 meV per atom above the hull. Here such atoms have moments and lie near enough to bond, so those moments, the structure and any gap may be false, and the crystal may seem more stable than it is."]}, "run_times": {"this_property": ["Our DFT code, r²SCAN+U single point with density of states, 2 runs (40 atoms, 60 k-points, 480-point k-mesh for the density of states, spin-polarised): 6.6 to 7.0 min each on 16 vCPUs (AMD EPYC).", "Of these, the runs added for the analysis of the shells (methods run: r²SCAN+U) used 1.9 vCPU-hours.", "Of these, the runs added for the analysis of the band edges (methods run: r²SCAN+U) used 1.8 vCPU-hours.", "A calculation may also rest on runs that weren't added for it."]}}